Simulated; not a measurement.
{"formula": "Ba2NdAlO5", "space_group": "P2_1", "property": "electric field gradients and quadrupole couplings", "method": {"name": "r²SCAN", "program": "our DFT code", "known_error": "In our tests on 74 crystals, 83 quadrupole couplings of various elements lay typically 10% from the measured ones, and within 25% four times in five, though small ones can be far off."}, "notes": ["The gradients are for atoms at rest. Vzz is the tensor's principal value of largest size. A coupling is the size of eQVzz/h, for the isotope's tabulated quadrupole moment Q (Stone, IAEA, INDC(NDS)-0833, 2021). A site's number counts its element's sites in the structure's order.", "Any hyperfine field from the 4f moments of Nd is left out.", "The remaining notes are on the crystal's structure and ground state.", "Nd is calculated as trivalent, with its 4f electrons held in the core, so their moment and levels are left out. Its PAW file is pslibrary's, regenerated with an added f projector that was set by agreement with VASP.", "The gap in r²SCAN is usually too narrow, but the 4f levels that are left out, above all Pr's and Tb's, can really lie inside a wide gap, and make the real one narrower still."], "caution": "Some of these results are doubtful; see the notes after them.", "structure": {"cell": {"a": 7.371, "b": 6.145, "c": 7.567, "beta": 118.19}, "sites": [["Ba", "2a", 0.1379, 0, 0.3967], ["Ba", "2a", 0.2984, 0.5027, 0.1448], ["Nd", "2a", 0.4048, 0.4981, 0.6703], ["Al", "2a", 0.17, 0.9837, 0.8349], ["O", "2a", 0.0904, 0.5221, 0.3501], ["O", "2a", 0.2193, 0.016, 0.0862], ["O", "2a", 0.2305, 0.7143, 0.7981], ["O", "2a", 0.3156, 0.1716, 0.7759], ["O", "2a", 0.4988, 0.7655, 0.5144]], "relaxed_in": "r²SCAN", "starting_structure": "a calculated one from the Materials Project"}, "values": {"sites": {"Ba1": {"Vzz_1e21_V_per_m2": -10.6, "asymmetry": 0.61, "isotope": "137Ba", "quadrupole_coupling_size_MHz": 60.2, "highest_NQR_line_MHz": 31.9}, "Ba2": {"Vzz_1e21_V_per_m2": -19.0, "asymmetry": 0.17, "isotope": "137Ba", "quadrupole_coupling_size_MHz": 108, "highest_NQR_line_MHz": 54.5}, "Nd": {"Vzz_1e21_V_per_m2": null}, "Al": {"Vzz_1e21_V_per_m2": 0.76, "asymmetry": 0.81, "Vzz_axis": "at 49° to its shortest bond (to O)", "isotope": "27Al", "quadrupole_coupling_size_MHz": 2.71, "highest_NQR_line_MHz": 0.74}, "O1": {"Vzz_1e21_V_per_m2": 1.46, "asymmetry": 0.95, "isotope": "17O", "quadrupole_coupling_size_MHz": 0.907, "highest_NQR_line_MHz": 0.242}, "O2": {"Vzz_1e21_V_per_m2": -0.58, "asymmetry": 0.71, "isotope": "17O", "quadrupole_coupling_size_MHz": 0.361, "highest_NQR_line_MHz": 0.1}, "O3": {"Vzz_1e21_V_per_m2": 1.41, "asymmetry": 0.84, "isotope": "17O", "quadrupole_coupling_size_MHz": 0.872, "highest_NQR_line_MHz": 0.237}, "O4": {"Vzz_1e21_V_per_m2": 0.83, "asymmetry": 0.61, "isotope": "17O", "quadrupole_coupling_size_MHz": 0.514, "highest_NQR_line_MHz": 0.145}, "O5": {"Vzz_1e21_V_per_m2": -2.68, "asymmetry": 0.29, "isotope": "17O", "quadrupole_coupling_size_MHz": 1.66, "highest_NQR_line_MHz": 0.49}}}, "ground_state": {"method": "r²SCAN", "program": "our DFT code", "energy_above_hull_meV_per_atom": 14, "magnetic_order_without_4f_moments": "none"}, "notes_on_the_results": {"notes": ["In 10²¹ V/m², Vzz comes out as +17.0 (asymmetry 0.53) at Nd. That isn't given as a value, since the 4f electrons are frozen as a round shell, which leaves out their own gradient.", "By Löwdin's projections, Al's p orbital along the axis of Vzz holds 0.44 electrons, and the two across it 0.45 each on average. These counts move charge from anions to cations, so they compare only between sites with like neighbours, and to about 0.03 electron. In our tests an imbalance of under 0.2 electron followed the gradient poorly.", "Where the asymmetry is near 1, Vzz's sign and axis say little."]}, "run_times": {"this_property": ["Our DFT code, r²SCAN single point with electric field gradients (18 atoms, 120 k-points): 16 s on 16 vCPUs (AMD EPYC).", "Our DFT code, r²SCAN single point (18 atoms, 120 k-points): 21 s on 16 vCPUs (AMD EPYC).", "Together these used 9.9 vCPU-minutes."]}}